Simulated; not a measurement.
{"formula": "Mg3Bi2", "space_group": "P-3m1", "property": "surface energy and band edges", "of": {"face": "(0 0 0 1)", "termination": "half a plane of Mg, with Bi at 1.64 Å beneath it as cut"}, "method": {"name": "r²SCAN+rVV10 on a slab, with HSE06 for the band edges that are marked so", "program": "dft", "known_error": "In our tests on ten faces, ionisation energies were on average 0.4 eV off in HSE06 and 0.8 in r²SCAN, and up to 1.1 and 1.7 too low (MgO), and seven faces' affinities 0.3 and 0.4 eV off on average, and up to 0.9 and 1.2; the surface energy is untested."}, "notes": ["The cut leaves half of one plane on each side, and a face that ends in a whole plane can have very different values.", "The cut breaks 16.0 Mg–Bi (3.15 Å) bonds per nm², for the two new faces together.", "The slab is bare and stoichiometric. A learned potential (PET-OMat) chose its cut and starting positions, from which r²SCAN+rVV10 relaxed it, with its middle held. A reconstruction may have been missed.", "The remaining notes are on the crystal's structure and ground state.", "Without spin–orbit coupling, the gap in r²SCAN+rVV10 of a compound of Pb, Bi or Po can be far wider than the real one, as it is in PbTe and Bi₂Te₃.", "With spin–orbit coupling a gap in r²SCAN+rVV10 is usually too narrow, so it needn't be nearer the real one than the gap without."], "caution": "Some of these results are doubtful; see the notes after them.", "structure": {"cell": {"a": 4.647, "c": 7.373}, "sites": [["Mg", "1a", 0, 0, 0], ["Mg", "2d", "1/3", "2/3", 0.3711], ["Bi", "2d", "1/3", "2/3", 0.7773]], "relaxed_in": "r²SCAN+rVV10", "starting_structure": "a calculated one from the Materials Project", "slab": {"atoms": 30, "thickness_A": 22.1, "surface_cell": {"a": 4.65, "b": 8.05, "gamma": 90.0}}}, "values": {"surface_energy_J_per_m2": 0.45, "ionisation_energy_eV": 3.75, "electron_affinity_eV": 3.49, "ionisation_energy_hse06_eV": 3.79, "electron_affinity_hse06_eV": 3.55, "gap_at_face_eV": 0.26, "tensile_surface_stress_averaged_over_directions_N_per_m": -0.9, "outer_atoms_move_out_from_slab_middle_A": {"Mg": -1.09}}, "ground_state": {"method": "r²SCAN+rVV10", "program": "dft", "energy_above_hull_meV_per_atom": 0, "magnetic_order": "none"}, "notes_on_the_results": {"notes": ["Relaxing moves Mg atoms by up to 1.1 Å, so the values are of a face that has rearranged, and may no longer end as it was cut.", "The values leave out spin–orbit coupling, which takes the crystal's gap from 0.26 to 0.00 eV, and can move both band edges. If it inverts the bands, the real face may have states that cross the gap.", "Another cut of this face gives 0.67 J/m²."]}, "run_times": {"this_property": ["The learned potential PET-OMat, first guess at the structure, which DFT may not use (5 atoms): 8 s on 4 vCPUs (Intel Xeon).", "The learned potential PET-OMat, screening and relaxations of candidate slabs, 3 runs (at most 128 atoms): from 29 s (1 face) to 2.6 min (12 faces) on 16 vCPUs, summing to 4.4 min.", "r²SCAN+rVV10 relaxation in a fixed cell, 7 runs (cell with vacuum): from 7 s (15 atoms, 25 k-points, 2 steps) to 33 s (30 atoms, 15 k-points, 5 steps) on 16 vCPUs (AMD EPYC), summing to 2.2 min.", "r²SCAN+rVV10 relaxation in a fixed cell (10 atoms, 25 k-points, cell with vacuum, 3 steps): 11 s on 4 vCPUs (AMD EPYC).", "r²SCAN+rVV10 single point, 7 runs: from 8 s (10 atoms, 140 k-points) to 24 s (30 atoms, 28 k-points, cell with vacuum) on 16 vCPUs (AMD EPYC), summing to 2.0 min.", "r²SCAN+rVV10 single point, 9 runs: from 5 s (5 atoms, 245 k-points) to 22 s (20 atoms, 8 k-points, cell with vacuum) on 4 vCPUs (AMD EPYC), summing to 2.0 min.", "r²SCAN+rVV10 single point with band energies, 4 runs (cell with vacuum): from 9 s (15 atoms, 49 k-points, bands at 12 k-points) to 42 s (30 atoms, 28 k-points, bands at 29 k-points) on 16 vCPUs (AMD EPYC), summing to 2.1 min.", "r²SCAN+rVV10 single point with band energies, 2 runs (5 atoms, bands at 1 k-point): 6 s (144 k-points) and 6 s (196 k-points) on 4 vCPUs (AMD EPYC).", "HSE06 single point with band energies, 4 runs (5 atoms, 144 k-points): from 14 s (bands at 2 k-points) to 20 s (bands at 4 k-points) on 16 vCPUs (AMD EPYC), summing to 69 s.", "HSE06 single point, 4 runs (cell with vacuum): from 34 s (10 atoms, 16 k-points) to 9.7 min (20 atoms, 8 k-points) on 16 vCPUs (AMD EPYC), summing to 25 min.", "Together these used 9.9 vCPU-hours.", "These runs were for 4 cuts of its faces together."]}}